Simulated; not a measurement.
{"series": "CHCCHO*, on the clean faces of conductors", "what_changes": "the face", "about": "These values are gathered from the members' own records, and the series may have further members that aren't given here. A pair of members is compared in the methods that have both. The methods disagree on it if two put it in opposite orders, each by more than any stated margin, and it's otherwise too close to tell if one is within that margin. Signs are counted likewise. A percentage is null where the mean size is within the margin. Agreement between methods doesn't show that they're right.", "quantities": [{"quantity": "the energy of CHCCHO(g) → CHCCHO*, in eV", "methods_and_checks": ["Plane-wave PAW DFT. rev-vdW-DF2 made the structures and vibrations, from starts that learned potentials proposed, and r²SCAN+rVV10, optB88-vdW and RPBE are single points on those structures. optB88-vdW is close kin to rev-vdW-DF2, so their agreement shows little, and RPBE has no dispersion, so it binds large fragments too weakly. A star marks what is adsorbed. Each fragment is alone in its cell on a clean face, where a film that grows is crowded and rough. Energies are electronic, with no zero-point energy unless they say so. Against 9 binding energies of H, O and small molecules on Ru, Rh and Ir, derived from measurements, the mean absolute error was 0.33 eV (29% of the mean size) in rev-vdW-DF2, 0.49 (43%) in r²SCAN+rVV10, 0.33 (29%) in optB88-vdW and 0.29 (25%) in RPBE. In rev-vdW-DF2, all of them were too strong. RPBE's error is mostly that of NH₃ and two alkanes, which it binds too weakly or not at all. In rev-vdW-DF2, 7 differences between them of over 0.2 eV (0.61 on average) were 25% off, and 100% had the right sign. So rev-vdW-DF2 missed our pass mark (0.2 eV and 25%, with differences under 50% off and 85% right in sign). Trends between faces are barely tested. No measured case had a halogen, a precursor or a large ligand, or was on Mo or a compound."], "members": [{"member": "Co(0001)", "rev-vdW-DF2": -3.42, "r²SCAN+rVV10": -3.74, "optB88-vdW": -3.21, "RPBE": -1.97}, {"member": "Cu(111)", "rev-vdW-DF2": -1.77, "r²SCAN+rVV10": -2.31, "optB88-vdW": -1.67, "RPBE": -0.7}, {"member": "Rh(100)", "rev-vdW-DF2": -4.06, "r²SCAN+rVV10": -4.59, "optB88-vdW": -3.88, "RPBE": -2.69}], "agreement": {"margin": 0.05, "all methods but RPBE": {"on_each_member's_sign": {"agree": 3, "disagree": 0}, "on_each_pair's_order": {"agree": 3, "disagree": 0}}, "all methods": {"on_each_member's_sign": {"agree": 3, "disagree": 0}, "on_each_pair's_order": {"agree": 3, "disagree": 0}}, "r²SCAN+rVV10 against rev-vdW-DF2": {"on_each_member's_sign": {"agree": 3, "disagree": 0}, "on_each_pair's_order": {"agree": 3, "disagree": 0}, "mean_difference": -0.463, "mean_absolute_difference_as_percent_of_the_mean_size": 15.0, "mean_absolute_difference_in_changes_between_members_as_percent_of_their_mean_size": 9.6}, "optB88-vdW against rev-vdW-DF2": {"on_each_member's_sign": {"agree": 3, "disagree": 0}, "on_each_pair's_order": {"agree": 3, "disagree": 0}, "mean_difference": 0.163, "mean_absolute_difference_as_percent_of_the_mean_size": 5.3, "mean_absolute_difference_in_changes_between_members_as_percent_of_their_mean_size": 4.8}, "RPBE against rev-vdW-DF2": {"on_each_member's_sign": {"agree": 3, "disagree": 0}, "on_each_pair's_order": {"agree": 3, "disagree": 0}, "mean_difference": 1.3, "mean_absolute_difference_as_percent_of_the_mean_size": 42.1, "mean_absolute_difference_in_changes_between_members_as_percent_of_their_mean_size": 16.6}}}]}